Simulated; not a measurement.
{"fragment": "Al(C2H5)3I", "formula": "AlC6H15I", "face": "Al₃Ti(110)", "about": "Part of a network of reactions for the thermal atomic layer deposition of Al3Ti on itself. The slab was cut from the crystal at rev-vdW-DF2's lattice (a = 3.833, c = 8.610 Å), and is 8.1 Å thick, with its lowest 57% of atoms held and Al outermost. In rev-vdW-DF2 it had the lowest surface energy of 23 endings of 9 low-index faces that aren't polar, each in its smallest cell, at chemical potentials midway between those of the film's equilibria with its two neighbouring solids. In rev-vdW-DF2's tests of this slab with Cl, CO and an adatom, a finer k-mesh than the energies' moved an energy of adsorption by up to 0.03 eV (1.9%), a wider cell (where the site was the same) by 0.007 eV (0.5%), and more held layers by 0.07 eV (4.5%), where the percentages are of those energies' mean size.", "method": "Plane-wave PAW DFT. rev-vdW-DF2 made the structures and vibrations, from starts that learned potentials proposed, and r²SCAN+rVV10, optB88-vdW and RPBE are single points on those structures. optB88-vdW is close kin to rev-vdW-DF2, so their agreement shows little, and RPBE has no dispersion, so it binds large fragments too weakly. A star marks what is adsorbed. Each fragment is alone in its cell on a clean face, where a film that grows is crowded and rough. Energies are electronic, with no zero-point energy unless they say so. The slab is Al66Ti18, with its lowest 48 atoms held, in a cell of 1.40 nm² by 30 Å, with a dipole correction. Its k-mesh is 2×2 shifted for structures and 3×3 shifted for energies, which are extrapolated from a Gaussian smearing of 0.2 eV. Each energy had a search for lower electronic states. rev-vdW-DF2's also tested for a magnet, and the other methods have spin only where it found one. Free molecules and solids were relaxed in rev-vdW-DF2 too, in cells and meshes of their own, and each method has one cutoff for them and the slab. Atoms count as bonded within 1.22 times the sum of their covalent radii plus 0.1 Å, and hollows of different stacking aren't told apart. Wavenumbers are with the slab held still, so by the reduced mass the stretch of a bond to one of its atoms is too low, by up to about half where that atom is much the lighter.", "search": "The learned potential PET-MAD relaxed 112 starts, which were made by docking it at random sites. It then tried 96 changes to the lowest. Another learned potential relaxed 144 more starts. DFT relaxed 5 of the proposed structures.", "known_errors": ["Against 9 binding energies of H, O and small molecules on Ru, Rh and Ir, derived from measurements, the mean absolute error was 0.33 eV (29% of the mean size) in rev-vdW-DF2, 0.49 (43%) in r²SCAN+rVV10, 0.33 (29%) in optB88-vdW and 0.29 (25%) in RPBE. In rev-vdW-DF2, all of them were too strong. RPBE's error is mostly that of NH₃ and two alkanes, which it binds too weakly or not at all. In rev-vdW-DF2, 7 differences between them of over 0.2 eV (0.61 on average) were 25% off, and 100% had the right sign. So rev-vdW-DF2 missed our pass mark (0.2 eV and 25%, with differences under 50% off and 85% right in sign). Trends between faces are barely tested. No measured case had a halogen, a precursor or a large ligand, or was on Mo or a compound.", "In all 26 whole reactions that were checked against tabulated enthalpies (of metal halides, carbonyls and RuO₄), all four methods put the way from the gaseous precursor to the film too far uphill, by a mean 1.6 to 1.9 eV a molecule (47% to 57% of the mean size). Their spread doesn't show this error, and how it's shared among the steps is unknown.", "A random 75 early fragments were searched again, about three times as hard and from another seed. In rev-vdW-DF2 that found a state over 0.1 eV lower (3% of a mean formation energy) in 6 of them, by at most 0.8 eV. The larger ones among them had had about 50 to 65 starts on PET-MAD, where later ones have 112."], "first_starts_that_became_something_else_on_PET-MAD": {"Al(C2H5)2* + C2H5* + I*": 18, "Al(C2H5)3* + I*": 13, "Al(C2H5)2I* + C2H5*": 9, "Al(C2H5)* + 2 C2H5* + I*": 4, "others": 1}, "formation_energy_eV": {"reaction": "Al(solid) + 6 CH4(g) + HI(g) → Al(C2H5)3I* + 5 H2(g)", "rev-vdW-DF2": 1.95, "r²SCAN+rVV10": 2.28, "optB88-vdW": 1.56, "RPBE": 3.87, "range": "2.31 eV, 96% of their mean size (0.72 eV without RPBE)", "signs": "agree"}, "in_rev-vdW-DF2": {"bonded": "C to 1 Al; I to 1 Al", "bonds_to_the_slab_Å": {"C2–Al(s)": [2.1], "I23–Al(s)": [2.9]}, "own_bonds_Å": {"Al1–C2": 2.25, "C2–C5": 1.53, "Al1–C9": 1.98, "C9–C12": 1.54, "Al1–C16": 1.98, "C16–C19": 1.54, "Al1–I23": 2.72}, "bader_charge_e": -0.78, "bader_charges_e": {"Al1": 2.19, "C2": -0.82, "C5": 0.02, "C9": -0.66, "C12": 0.03, "C16": -0.66, "C19": 0.03, "I23": -0.73}, "work_function_eV": {"clean": 4.3, "with_it": 4.16}, "largest_move_of_a_slab_atom_Å": 0.21, "poses_and_their_eV_above_it_on_the_structures_mesh": [["C to 1 Al; I to 1 Al", 0.0], ["I to 1 Al", 0.01], ["I to 1 Al", 0.03], ["I to 2 Al", 0.04]], "structure_Å": "Al1 0.00 0.00 4.09; C2 -0.03 -1.33 2.27; H3 -1.01 -0.83 2.30; H4 0.84 -0.65 2.21; C5 0.13 -2.64 3.06; H6 -0.68 -3.33 2.79; H7 1.08 -3.13 2.80; H8 0.11 -2.54 4.16; C9 1.84 -0.07 4.80; H10 1.95 0.78 5.49; H11 1.94 -0.97 5.44; C12 2.96 -0.04 3.75; H13 2.95 -0.93 3.11; H14 2.88 0.84 3.09; H15 3.96 -0.01 4.21; C16 -1.70 -0.34 5.03; H17 -1.87 0.53 5.69; H18 -1.58 -1.20 5.71; C19 -2.93 -0.55 4.13; H20 -3.07 0.29 3.42; H21 -3.86 -0.64 4.71; H22 -2.84 -1.47 3.52; I23 -0.30 2.46 2.98; Al(s) -0.01 -1.71 0.20; Al(s) 0.00 2.51 0.10"}, "run_times": ["a search for a fragment's poses with the learned potential PET-MAD (107 atoms): 923 s on 16 vCPUs (Intel Xeon).", "relaxations with a learned potential, and not DFT (107 atoms): 47 s on one shared H100.", "rev-vdW-DF2 relaxation of a slab, 6 runs (84 to 107 atoms): 22 to 589 s each on 16 vCPUs (AMD EPYC, Intel Xeon).", "rev-vdW-DF2 single point on a slab, with a search for lower electronic states, 4 runs (84 to 107 atoms): 65 to 476 s each on 16 vCPUs (AMD EPYC, Intel Xeon).", "r²SCAN+rVV10 single point on a slab, with a search for lower electronic states, 2 runs (84 to 107 atoms): 103 to 175 s each on 16 vCPUs (AMD EPYC).", "optB88-vdW single point on a slab, with a search for lower electronic states, 2 runs (84 to 107 atoms): 44 to 62 s each on 16 vCPUs (AMD EPYC, Intel Xeon).", "RPBE single point on a slab, with a search for lower electronic states, 2 runs (84 to 107 atoms): 32 to 45 s each on 16 vCPUs (AMD EPYC).", "rev-vdW-DF2 force constants of an adsorbate by finite differences in the DFT code, 4 runs (107 atoms): 480 to 1,385 s each on 16 vCPUs (AMD EPYC, Intel Xeon)."]}